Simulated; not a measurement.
{"material": "amorphous Hf₀.₉Si₀.₁O₁.₄₅N₀.₃₆ on SiGe", "family": "amorphous insulators on silicon, germanium and other cubic channels", "design": {"channel": "SiGe", "host": "Hf", "guest": "Si", "share": 0.1, "nitrogen": 0.2}, "what": "one cell of amorphous Hf₀.₉Si₀.₁O₁.₄₅N₀.₃₆", "formula": "Hf34N14O55Si4", "method": "Quenched from the melt with the learned potential PET-MAD, which also gave the vibrations, and relaxed with its cell in r²SCAN (our DFT code). The gap with vibrations is from one snapshot, so its difference from the gap at rest is noisy. A gap is at Γ. It passes over one filled level for every 20 anions, and up to as many empty ones that are spread over fewer than ten atoms. The optical permittivity is from r²SCAN in VASP.", "check_against_measurements": {"summary": "This method failed its check, against internal photoemission from one group on 12 channels and photoemission from seven groups on silicon. Between channels, a change in the insulator's conduction edge over the channel's valence edge was 0.68 eV off (root mean square), where 0.5 was allowed and predicting no change gives 0.70. A change of insulator was 0.69 eV off for electrons, against 0.64, and 0.87 for holes, against 0.92. Without silica, both were about twice as far off as predicting no change. Against internal photoemission, the conduction edges of insulators other than silica lay 0.5 eV too low on silicon, on average, and 0.5 eV too high on germanium. Barriers for holes were 0.7 eV too high on average, and Al₂O₃'s and HfO₂'s on silicon 0.9 to 2.3 eV too high. Nine of the alloy channels weren't compared, SiGe among them. The channel's gap, which the barrier for electrons subtracts, is unchecked, as are the density, the permittivity and the bonds.", "properties": {}}, "caveats": ["By our own rule, a cell is partly crystallised if its cations' strongest Bragg peak is over half a perfect crystal's. Glassy ones have 0.15 to 0.4 of it, and some lie between.", "The hybrid's gaps of these glasses can miss those of real films by about 2 eV either way. Silica's is 9.9 eV against a measured 8.9 (Afanas'ev and Stesmans, 2000)."], "quench_ps": 13.8, "partly_crystallised": false, "density_g_cm3": 8.605, "optical_permittivity_zz": 4.445, "gap_ev": {"r2scan": 3.365, "hse06": 4.232, "dielectric_dependent_pbe0": 4.779, "dielectric_dependent_pbe0_with_vibrations": 4.856}, "cations": {"Hf": {"anions_around": 6.147, "median_bond_angstrom": 2.117}, "Si": {"anions_around": 4.0, "median_bond_angstrom": 1.649}}, "largest_force_left_ev_angstrom": 0.049, "structure_from_learned_potential": {"lattice_angstrom": [[11.175, 0.0, 0.0], [0.0, 11.175, 0.0], [0.0, 0.0, 11.175]], "sites_fractional": [["O", 0.8869, 0.2386, 0.0942], ["O", 0.7692, 0.2857, 0.4117], ["O", 0.3341, 0.7275, 0.9996], ["O", 0.0343, 0.1319, 0.6211], ["N", 0.562, 0.0957, 0.8041], ["O", 0.766, 0.2956, 0.6455], ["Si", 0.2497, 0.1363, 0.9201], ["Si", 0.2634, 0.8878, 0.541], ["Hf", 0.3168, 0.8817, 0.0913], ["O", 0.4181, 0.0241, 0.1115], ["Hf", 0.4516, 0.0433, 0.431], ["O", 0.8455, 0.8228, 0.9166], ["N", 0.256, 0.0117, 0.4446], ["Hf", 0.0746, 0.1969, 0.1719], ["Hf", 0.2124, 0.1343, 0.5853], ["O", 0.1431, 0.9114, 0.1291], ["Hf", 0.5195, 0.959, 0.6849], ["O", 0.3982, 0.1115, 0.6209], ["O", 0.8505, 0.8248, 0.1513], ["O", 0.0571, 0.6925, 0.0487], ["Hf", 0.4367, 0.6872, 0.8479], ["Hf", 0.3352, 0.6613, 0.3524], ["Hf", 0.7658, 0.928, 0.5322], ["O", 0.0012, 0.4237, 0.7634], ["N", 0.4846, 0.2038, 0.3428], ["N", 0.6804, 0.3982, 0.2004], ["Hf", 0.8794, 0.1987, 0.542], ["O", 0.3026, 0.8203, 0.2577], ["O", 0.8921, 0.5529, 0.1756], ["N", 0.8508, 0.0573, 0.4404], ["Hf", 0.6386, 0.4944, 0.8398], ["O", 0.755, 0.351, 0.9041], ["O", 0.1343, 0.2066, 0.9851], ["O", 0.7512, 0.5836, 0.4018], ["Hf", 0.5619, 0.0516, 0.9939], ["N", 0.4577, 0.603, 0.6863], ["Hf", 0.9864, 0.8497, 0.0246], ["N", 0.5994, 0.8786, 0.0468], ["O", 0.7393, 0.559, 0.9792], ["Hf", 0.2979, 0.5215, 0.6525], ["N", 0.9655, 0.3762, 0.5197], ["O", 0.2534, 0.6838, 0.7655], ["O", 0.9474, 0.0305, 0.0812], ["Hf", 0.6604, 0.2274, 0.273], ["Hf", 0.7221, 0.2046, 0.7968], ["Hf", 0.8582, 0.6945, 0.2891], ["Hf", 0.4281, 0.2346, 0.7694], ["O", 0.4981, 0.9204, 0.3213], ["O", 0.4075, 0.8777, 0.5613], ["O", 0.415, 0.8676, 0.8074], ["Hf", 0.6076, 0.5428, 0.2859], ["O", 0.6837, 0.6878, 0.195], ["Hf", 0.2245, 0.8535, 0.8086], ["Hf", 0.0307, 0.7193, 0.5051], ["O", 0.6392, 0.8245, 0.6409], ["O", 0.0554, 0.8969, 0.86], ["O", 0.12, 0.5456, 0.5907], ["O", 0.9305, 0.8572, 0.6085], ["N", 0.3805, 0.2048, 0.953], ["O", 0.7174, 0.0453, 0.2317], ["O", 0.5722, 0.3321, 0.7879], ["O", 0.7381, 0.1006, 0.9623], ["Hf", 0.5863, 0.6609, 0.5822], ["Hf", 0.116, 0.3724, 0.8903], ["O", 0.6026, 0.0267, 0.532], ["O", 0.0192, 0.5908, 0.3732], ["O", 0.9036, 0.5884, 0.598], ["O", 0.5794, 0.1912, 0.1086], ["Si", 0.8761, 0.1265, 0.9982], ["O", 0.8102, 0.0632, 0.6799], ["Hf", 0.8118, 0.4188, 0.07], ["Hf", 0.4008, 0.2145, 0.148], ["O", 0.2536, 0.4181, 0.7862], ["O", 0.574, 0.4366, 0.4419], ["Si", 0.9935, 0.4789, 0.632], ["O", 0.506, 0.6675, 0.4241], ["N", 0.9952, 0.8244, 0.3507], ["O", 0.4567, 0.6178, 0.2119], ["O", 0.6162, 0.6929, 0.8513], ["Hf", 0.637, 0.8748, 0.2324], ["O", 0.2556, 0.9911, 0.9366], ["N", 0.2074, 0.7663, 0.4707], ["Hf", 0.3601, 0.5305, 0.0865], ["O", 0.4757, 0.5263, 0.9404], ["Hf", 0.411, 0.3546, 0.4471], ["O", 0.394, 0.388, 0.184], ["O", 0.2168, 0.2753, 0.4728], ["O", 0.9294, 0.1372, 0.8623], ["O", 0.0435, 0.0687, 0.2926], ["O", 0.3979, 0.3538, 0.6213], ["Hf", 0.7681, 0.4418, 0.5156], ["Hf", 0.715, 0.7439, 0.9982], ["Hf", 0.1524, 0.9122, 0.3153], ["Hf", 0.1182, 0.4294, 0.4129], ["O", 0.9906, 0.4278, 0.0096], ["Hf", 0.8817, 0.9761, 0.2866], ["N", 0.1811, 0.9403, 0.6599], ["O", 0.24, 0.1632, 0.1999], ["O", 0.0776, 0.3621, 0.249], ["O", 0.2046, 0.4733, 0.0136], ["O", 0.2283, 0.5826, 0.2194], ["O", 0.2296, 0.1739, 0.7767], ["Hf", 0.0716, 0.5402, 0.132], ["O", 0.6875, 0.527, 0.6599], ["Hf", 0.9773, 0.9923, 0.7243], ["N", 0.299, 0.5014, 0.4468], ["N", 0.7578, 0.8387, 0.3747]]}, "structure_after_r2scan": {"lattice_angstrom": [[11.543, 0.225, 0.05], [0.225, 10.952, -0.085], [0.05, -0.085, 11.083]], "sites_fractional": [["O", 0.8973, 0.2413, 0.0877], ["O", 0.7819, 0.302, 0.4076], ["O", 0.3292, 0.7357, 0.999], ["O", 0.0321, 0.1236, 0.6177], ["N", 0.562, 0.0982, 0.8073], ["O", 0.7702, 0.303, 0.6434], ["Si", 0.2453, 0.1388, 0.9212], ["Si", 0.2608, 0.8866, 0.5424], ["Hf", 0.3046, 0.8903, 0.0924], ["O", 0.4225, 0.0155, 0.0959], ["Hf", 0.4446, 0.0305, 0.4324], ["O", 0.8493, 0.8316, 0.9107], ["N", 0.2529, 0.0134, 0.4494], ["Hf", 0.0743, 0.1955, 0.1742], ["Hf", 0.2055, 0.1365, 0.5915], ["O", 0.1312, 0.913, 0.1303], ["Hf", 0.5088, 0.9637, 0.6922], ["O", 0.3851, 0.1112, 0.6395], ["O", 0.8525, 0.8146, 0.1491], ["O", 0.0529, 0.6884, 0.0506], ["Hf", 0.4414, 0.6865, 0.8532], ["Hf", 0.3345, 0.6629, 0.3479], ["Hf", 0.7584, 0.9314, 0.5393], ["O", 0.023, 0.4281, 0.7683], ["N", 0.4626, 0.1863, 0.3385], ["N", 0.6875, 0.4035, 0.1833], ["Hf", 0.8823, 0.1978, 0.5425], ["O", 0.2959, 0.8283, 0.2589], ["O", 0.8983, 0.5476, 0.1751], ["N", 0.8355, 0.0598, 0.4449], ["Hf", 0.6429, 0.4976, 0.8367], ["O", 0.7573, 0.3518, 0.894], ["O", 0.1342, 0.2088, 0.9948], ["O", 0.744, 0.5812, 0.4032], ["Hf", 0.5708, 0.0587, 0.9954], ["N", 0.4654, 0.5996, 0.6887], ["Hf", 0.9855, 0.849, 0.0231], ["N", 0.6182, 0.8888, 0.046], ["O", 0.7535, 0.5626, 0.967], ["Hf", 0.3095, 0.5224, 0.6476], ["N", 0.9766, 0.3765, 0.5271], ["O", 0.2642, 0.6747, 0.7655], ["O", 0.9291, 0.0236, 0.0951], ["Hf", 0.6485, 0.2542, 0.2815], ["Hf", 0.7113, 0.2066, 0.7893], ["Hf", 0.8584, 0.6927, 0.2913], ["Hf", 0.42, 0.2527, 0.7703], ["O", 0.496, 0.9066, 0.3182], ["O", 0.4018, 0.8705, 0.5618], ["O", 0.412, 0.8685, 0.8104], ["Hf", 0.6096, 0.5483, 0.278], ["O", 0.6853, 0.6911, 0.1923], ["Hf", 0.2262, 0.8464, 0.8121], ["Hf", 0.0319, 0.7265, 0.5055], ["O", 0.6339, 0.8282, 0.6444], ["O", 0.0598, 0.8735, 0.8569], ["O", 0.126, 0.5484, 0.5936], ["O", 0.9276, 0.8565, 0.6079], ["N", 0.3686, 0.2102, 0.9518], ["O", 0.7115, 0.0527, 0.2386], ["O", 0.5684, 0.337, 0.7853], ["O", 0.7422, 0.1153, 0.9582], ["Hf", 0.584, 0.6646, 0.5822], ["Hf", 0.1354, 0.3692, 0.8885], ["O", 0.5902, 0.0277, 0.5353], ["O", 0.0133, 0.5904, 0.3756], ["O", 0.9113, 0.5912, 0.6065], ["O", 0.5662, 0.1982, 0.1174], ["Si", 0.8765, 0.1225, 0.9998], ["O", 0.8138, 0.0691, 0.685], ["Hf", 0.8235, 0.4217, 0.0605], ["Hf", 0.3913, 0.1984, 0.1572], ["O", 0.281, 0.4064, 0.7809], ["O", 0.5618, 0.4007, 0.3852], ["Si", 0.0069, 0.4827, 0.6377], ["O", 0.5029, 0.6492, 0.4254], ["N", 0.9924, 0.8288, 0.3511], ["O", 0.4552, 0.6137, 0.2073], ["O", 0.6141, 0.6946, 0.8567], ["Hf", 0.6405, 0.8817, 0.2333], ["O", 0.2448, 0.9922, 0.937], ["N", 0.2022, 0.768, 0.4683], ["Hf", 0.3602, 0.5216, 0.0877], ["O", 0.4806, 0.5255, 0.9469], ["Hf", 0.402, 0.3492, 0.4279], ["O", 0.3744, 0.3778, 0.1922], ["O", 0.2161, 0.2787, 0.479], ["O", 0.948, 0.1068, 0.874], ["O", 0.0306, 0.0773, 0.302], ["O", 0.4126, 0.3562, 0.6037], ["Hf", 0.7974, 0.4526, 0.5218], ["Hf", 0.7271, 0.7499, 0.9939], ["Hf", 0.1437, 0.9194, 0.3176], ["Hf", 0.1228, 0.4327, 0.4169], ["O", 0.0041, 0.4232, 0.007], ["Hf", 0.8754, 0.9805, 0.2885], ["N", 0.1807, 0.9375, 0.6654], ["O", 0.2336, 0.1327, 0.1972], ["O", 0.089, 0.3616, 0.2502], ["O", 0.2106, 0.4795, 0.0069], ["O", 0.2298, 0.5871, 0.2167], ["O", 0.2077, 0.1859, 0.784], ["Hf", 0.076, 0.5356, 0.1314], ["O", 0.6911, 0.5338, 0.6553], ["Hf", 0.9804, 0.9859, 0.7294], ["N", 0.2937, 0.5062, 0.4436], ["N", 0.7575, 0.8394, 0.3784]]}, "run_times": ["r²SCAN and HSE06 on the channel's crystal in our DFT code (8 atoms): 40 s on 16 vCPUs (AMD EPYC).", "melt, quench and vibrations of the glass with PET-MAD, 6 runs (107 atoms): 871 to 2,624 s each on 4 vCPUs (AMD EPYC, Intel Xeon).", "r²SCAN relaxation of the glass in our DFT code, 6 runs (107 atoms): 244 to 1,054 s each on 16 vCPUs (AMD EPYC, Intel Xeon).", "levels of the glass in our DFT code, once with HSE06 and twice with dielectric-dependent PBE0, 6 runs (107 atoms): 476 to 722 s each on 16 vCPUs (AMD EPYC, Intel Xeon).", "melt and quench of the insulator on the channel with PET-MAD, 10 runs (221 atoms): 523 to 1,622 s each on 16 vCPUs (AMD EPYC, Intel Xeon).", "r²SCAN relaxation of the stack in our DFT code, 10 runs (221 atoms): 189 to 489 s each on 16 vCPUs (AMD EPYC)."]}